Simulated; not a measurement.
{"formula": "TlPb2YCl8", "space_group": "P2/m", "property": "orbital make-up of the electronic states", "method": {"name": "r²SCAN+rVV10, with Löwdin's projections of the states", "program": "our DFT code", "known_error": "In our tests on 61 crystals, our DFT code and VASP agreed within 0.05 eV on a centre and 1 point on a share nine times in ten, but another choice of orbitals often changes a share by 10 to 60% of itself, and typically moves a centre by 0.1 eV, or by 0.3 for an early metal's d and 0.7 for a metal's p."}, "notes": ["Our DFT code projects the states on free atoms' orbitals, made orthogonal by Löwdin's method, and our own script averages over energy, so counts and shares are approximate.", "A shell's centre is the mean energy of the middle 80% of its filled states, over all its element's atoms, and its marks are the means around their 10% and 90% points. Its count includes its share of the bonds, so a formally empty shell has one too.", "Energies are from the valence-band top, and states are counted down to −17 eV. A shell may have gaps between its marks, so its centre is a mean and needn't be a level. Weight in a distant band can pull a mark far out, and the centre too.", "The shares of the highest filled and the lowest empty state are means over any states that are degenerate with them. Those within 0.3 eV can differ, since a flatter band nearby can outweigh that state.", "The rest of the states lies in shells that aren't named, such as most elements' outer s, or in no orbital, as between the atoms. Most metals' empty p shells aren't projected on, so their neighbours' counts and shares take in part of that weight.", "The d shell of Y is wide enough to take in part of the neighbours' states, so its weight in the filled states can be too high.", "These states are calculated without spin–orbit coupling, which would split Pb 6p and Tl 6p.", "The remaining notes are on the crystal's structure and ground state.", "The gap of a halide in r²SCAN+rVV10 is typically 25 to 35% too narrow, by our tests.", "With spin–orbit coupling a gap in r²SCAN+rVV10 is usually too narrow, so it needn't be nearer the real one than the gap without."], "values": {"filled_shells": {"Tl 6s": {"electrons_per_atom": 2.0, "centre_eV": -2.73, "lower_mark_eV": -4.4, "upper_mark_eV": -0.2}, "Tl 6p": {"electrons_per_atom": 0.7, "centre_eV": null, "lower_mark_eV": null, "upper_mark_eV": -1.7}, "Pb 6s": {"electrons_per_atom": 2.0, "centre_eV": -6.26, "lower_mark_eV": -7.8, "upper_mark_eV": -0.8}, "Pb 6p": {"electrons_per_atom": 1.2, "centre_eV": null, "lower_mark_eV": null, "upper_mark_eV": -2.1}, "Y 4d": {"electrons_per_atom": 1.6, "centre_eV": null, "lower_mark_eV": null, "upper_mark_eV": -1.6}, "Cl 3p": {"electrons_per_atom": 5.5, "centre_eV": -2.12, "lower_mark_eV": -3.4, "upper_mark_eV": -1.0}}, "shares_within_0.3_eV_of_the_valence_band_top_percent": {"Cl 3p": 59, "Tl 6s": 35, "Pb 6s": 2, "Pb 6p": 1, "Y 4d": 1, "the rest": 1}, "shares_within_0.3_eV_of_the_conduction_band_bottom_percent": {"Pb 6p": 74, "Y 4d": 7, "Cl 3p": 6, "Tl 6p": 2, "the rest": 11}, "shares_of_the_highest_filled_state_percent": {"Cl 3p": 62, "Tl 6s": 34, "Pb 6s": 3, "the rest": 1}, "shares_of_the_lowest_empty_state_percent": {"Pb 6p": 81, "Cl 3p": 4, "Y 4d": 3, "the rest": 12}}, "structure": {"cell": {"a": 6.447, "b": 8.816, "c": 6.638, "beta": 90.46}, "sites": [["Tl", "1a", 0, 0, 0], ["Pb", "2l", 0.5, 0.2496, 0.5], ["Y", "1b", 0, 0.5, 0], ["Cl", "2m", 0.2577, 0, 0.6131], ["Cl", "2n", 0.2281, 0.5, 0.6667], ["Cl", "4o", 0.247, 0.2864, 0.1418]], "relaxed_in": "r²SCAN+rVV10", "starting_structure": "a calculated one from the Alexandria database"}, "ground_state": {"method": "r²SCAN+rVV10", "program": "our DFT code", "energy_above_hull_meV_per_atom": 78, "magnetic_order": "none"}, "notes_on_the_results": {"notes": ["Part of Tl 6p lies far down, among the s bands, which pull its lower mark down to −14.4 eV, and can pull its centre too, which comes out at −5.00 eV, so neither is given as a value.", "Part of Pb 6p lies far down, among the s bands, which pull its lower mark down to −14.4 eV, and can pull its centre too, which comes out at −4.59 eV, so neither is given as a value.", "Part of Y 4d lies far down, among the s bands, which pull its lower mark down to −14.4 eV, and can pull its centre too, which comes out at −4.21 eV, so neither is given as a value."]}, "run_times": {"this_property": ["Our DFT code, r²SCAN+rVV10 single point with density of states (12 atoms, 48 k-points, 567-point k-mesh for the density of states): 46 s on 16 vCPUs (Intel Xeon)."]}}